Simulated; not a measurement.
{"formula": "Ti4RhGa3", "space_group": "P4/mmm", "property": "electric field gradients and quadrupole couplings", "method": {"name": "r²SCAN", "program": "dft", "known_error": "In our tests on 74 crystals, none a known magnet or with a U, 83 quadrupole couplings lay typically 10% from the measured ones, but small ones can be far off, and in four salts with nearly degenerate d orbitals Fe's Mössbauer splittings were mostly 1.6 to 3 times too large."}, "notes": ["The gradients are for atoms at rest. Vzz is the tensor's principal value of largest size. A coupling is the size of eQVzz/h, for the isotope's tabulated quadrupole moment Q (Stone, IAEA, INDC(NDS)-0833, 2021). A site's number counts its element's sites in the structure's order."], "caution": "Some of these results are doubtful; see the notes after them.", "structure": {"cell": {"a": 3.318, "c": 11.224}, "sites": [["Ti", "2g", 0, 0, 0.1229], ["Ti", "2g", 0, 0, 0.3756], ["Rh", "1c", 0.5, 0.5, 0], ["Ga", "1d", 0.5, 0.5, 0.5], ["Ga", "2h", 0.5, 0.5, 0.2462]], "relaxed_in": "r²SCAN", "starting_structure": "a calculated one from the Alexandria database"}, "values": {"sites": {"Ti1": {"Vzz_1e21_V_per_m2": -1.75, "asymmetry": 0.0, "isotope": "49Ti", "quadrupole_coupling_size_MHz": 10.5, "highest_NQR_line_MHz": 2.24}, "Ti2": {"Vzz_1e21_V_per_m2": -2.34, "asymmetry": 0.0, "isotope": "49Ti", "quadrupole_coupling_size_MHz": 14.0, "highest_NQR_line_MHz": 3.0}, "Rh": {"Vzz_1e21_V_per_m2": -8.3, "asymmetry": 0.0}, "Ga1": {"Vzz_1e21_V_per_m2": 3.12, "asymmetry": 0.0, "Vzz_axis": "along c (towards a neighbouring Ga)", "isotope": "69Ga", "quadrupole_coupling_size_MHz": 12.9, "highest_NQR_line_MHz": 6.45}, "Ga2": {"Vzz_1e21_V_per_m2": -0.42, "asymmetry": 0.0, "Vzz_axis": "along c (along its bonds to Ga and Rh)", "isotope": "69Ga", "quadrupole_coupling_size_MHz": 1.72, "highest_NQR_line_MHz": 0.86}}}, "ground_state": {"method": "r²SCAN", "program": "dft", "energy_above_hull_meV_per_atom": 122, "magnetic_order": "ferrimagnetic", "kind_of_order_is_decided_in_this_method": false}, "notes_on_the_results": {"notes": ["By Löwdin's projections, Ga1's p orbital along the axis of Vzz holds 0.78 electrons, and the two across it 0.87 each on average; Ga2's p orbital along the axis of Vzz holds 0.88 electrons, and the two across it 0.85 each on average. These counts move charge from anions to cations, so they compare only between sites with like neighbours, and to about 0.03 electron. In our tests an imbalance of under 0.2 electron followed the gradient poorly.", "At Ti1, Ti2 and Rh, a coarser mesh of k-points may change the gradient by up to a quarter, or by 0.04 × 10²¹ V/m² where it is small.", "The gradients are those of the magnetic state, whose order, uneven filling of the orbitals or slight distortion can give a site a gradient or an asymmetry that the structure's symmetry forbids. Where it makes a site's atoms differ, the largest is given. Vzz runs from −0.42 to −0.29 at Ga2, from −1.75 to −1.46 at Ti1 and from −2.34 to −2.27 at Ti2. An NQR line leaves out the hyperfine field of that order, which would split it.", "The remaining notes are on the crystal's structure and ground state.", "The magnetic order is undecided, since the lowest states are too close to rank with confidence. DFT often gives a metal weak moments that the real one lacks, so this one's may not be real."]}, "run_times": {"this_property": ["r²SCAN single point with electric field gradients, 2 runs (8 atoms, spin-polarised): 89 s (1,536 k-points) and 4.2 min (3,240 k-points) on 16 vCPUs (Intel Xeon).", "r²SCAN single point (8 atoms, 768 k-points, spin-polarised): 3.9 min on 4 vCPUs (Intel Xeon).", "Together these used 1.8 vCPU-hours."]}}